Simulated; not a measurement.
{"formula": "ZnS", "space_group": "P3m1", "property": "electric field gradients and quadrupole couplings", "method": {"name": "r²SCAN", "program": "dft", "known_error": "In our tests on 74 crystals, 83 quadrupole couplings of various elements lay typically 10% from the measured ones, and within 25% four times in five, though small ones can be far off."}, "notes": ["The gradients are for atoms at rest. Vzz is the tensor's principal value of largest size. A coupling is the size of eQVzz/h, for the isotope's tabulated quadrupole moment Q (Stone, IAEA, INDC(NDS)-0833, 2021). A site's number counts its element's sites in the structure's order.", "The remaining notes are on the crystal's structure and ground state.", "The gap in r²SCAN is typically 20 to 30% too narrow, by our tests."], "structure": {"cell": {"a": 3.81, "c": 56.043}, "sites": [["Zn", "1a", 0, 0, 0], ["Zn", "1a", 0, 0, 0.1112], ["Zn", "1a", 0, 0, 0.2778], ["Zn", "1a", 0, 0, 0.389], ["Zn", "1a", 0, 0, 0.5555], ["Zn", "1a", 0, 0, 0.7778], ["Zn", "1b", "1/3", "2/3", 0.0556], ["Zn", "1b", "1/3", "2/3", 0.2222], ["Zn", "1b", "1/3", "2/3", 0.4445], ["Zn", "1b", "1/3", "2/3", 0.611], ["Zn", "1b", "1/3", "2/3", 0.7223], ["Zn", "1b", "1/3", "2/3", 0.8889], ["Zn", "1c", "2/3", "1/3", 0.1667], ["Zn", "1c", "2/3", "1/3", 0.3334], ["Zn", "1c", "2/3", "1/3", 0.5], ["Zn", "1c", "2/3", "1/3", 0.6667], ["Zn", "1c", "2/3", "1/3", 0.8333], ["Zn", "1c", "2/3", "1/3", 0.9445], ["S", "1a", 0, 0, 0.0696], ["S", "1a", 0, 0, 0.2361], ["S", "1a", 0, 0, 0.3473], ["S", "1a", 0, 0, 0.5139], ["S", "1a", 0, 0, 0.7361], ["S", "1a", 0, 0, 0.9584], ["S", "1b", "1/3", "2/3", 0.0139], ["S", "1b", "1/3", "2/3", 0.1806], ["S", "1b", "1/3", "2/3", 0.4029], ["S", "1b", "1/3", "2/3", 0.5694], ["S", "1b", "1/3", "2/3", 0.6806], ["S", "1b", "1/3", "2/3", 0.8472], ["S", "1c", "2/3", "1/3", 0.1251], ["S", "1c", "2/3", "1/3", 0.2917], ["S", "1c", "2/3", "1/3", 0.4584], ["S", "1c", "2/3", "1/3", 0.6249], ["S", "1c", "2/3", "1/3", 0.7917], ["S", "1c", "2/3", "1/3", 0.9029]], "relaxed_in": "r²SCAN", "starting_structure": "a calculated one from the Materials Project"}, "values": {"sites": {"Zn1": {"Vzz_1e21_V_per_m2": 0.042, "asymmetry": 0.0, "Vzz_axis": "along c (towards a neighbouring S)", "isotope": "67Zn", "quadrupole_coupling_size_MHz": 0.123, "highest_NQR_line_MHz": 0.037}, "Zn2": {"Vzz_1e21_V_per_m2": 0.027, "asymmetry": 0.0, "Vzz_axis": "along c (towards a neighbouring S)", "isotope": "67Zn", "quadrupole_coupling_size_MHz": 0.079, "highest_NQR_line_MHz": 0.024}, "Zn3": {"Vzz_1e21_V_per_m2": 0.042, "asymmetry": 0.0, "Vzz_axis": "along c (towards a neighbouring S)", "isotope": "67Zn", "quadrupole_coupling_size_MHz": 0.123, "highest_NQR_line_MHz": 0.037}, "Zn4": {"Vzz_1e21_V_per_m2": 0.027, "asymmetry": 0.0, "Vzz_axis": "along c (towards a neighbouring S)", "isotope": "67Zn", "quadrupole_coupling_size_MHz": 0.081, "highest_NQR_line_MHz": 0.024}, "Zn5": {"Vzz_1e21_V_per_m2": 0.011, "asymmetry": 0.0, "Vzz_axis": "along c (towards a neighbouring S)", "isotope": "67Zn", "quadrupole_coupling_size_MHz": 0.034, "highest_NQR_line_MHz": 0.01}, "Zn6": {"Vzz_1e21_V_per_m2": 0.01, "asymmetry": 0.0, "Vzz_axis": "along c (towards a neighbouring S)", "isotope": "67Zn", "quadrupole_coupling_size_MHz": 0.029, "highest_NQR_line_MHz": 0.009}, "Zn7": {"Vzz_1e21_V_per_m2": -0.076, "asymmetry": 0.0, "Vzz_axis": "along c (towards a neighbouring S)", "isotope": "67Zn", "quadrupole_coupling_size_MHz": 0.223, "highest_NQR_line_MHz": 0.067}, "Zn8": {"Vzz_1e21_V_per_m2": 0.011, "asymmetry": 0.0, "Vzz_axis": "along c (towards a neighbouring S)", "isotope": "67Zn", "quadrupole_coupling_size_MHz": 0.031, "highest_NQR_line_MHz": 0.009}, "Zn9": {"Vzz_1e21_V_per_m2": 0.01, "asymmetry": 0.0, "Vzz_axis": "along c (towards a neighbouring S)", "isotope": "67Zn", "quadrupole_coupling_size_MHz": 0.029, "highest_NQR_line_MHz": 0.009}, "Zn10": {"Vzz_1e21_V_per_m2": 0.042, "asymmetry": 0.0, "Vzz_axis": "along c (towards a neighbouring S)", "isotope": "67Zn", "quadrupole_coupling_size_MHz": 0.124, "highest_NQR_line_MHz": 0.037}, "Zn11": {"Vzz_1e21_V_per_m2": 0.026, "asymmetry": 0.0, "Vzz_axis": "along c (towards a neighbouring S)", "isotope": "67Zn", "quadrupole_coupling_size_MHz": 0.077, "highest_NQR_line_MHz": 0.023}, "Zn12": {"Vzz_1e21_V_per_m2": -0.075, "asymmetry": 0.0, "Vzz_axis": "along c (towards a neighbouring S)", "isotope": "67Zn", "quadrupole_coupling_size_MHz": 0.222, "highest_NQR_line_MHz": 0.067}, "Zn13": {"Vzz_1e21_V_per_m2": 0.008, "asymmetry": 0.0, "Vzz_axis": "along c (towards a neighbouring S)", "isotope": "67Zn", "quadrupole_coupling_size_MHz": 0.025, "highest_NQR_line_MHz": 0.007}, "Zn14": {"Vzz_1e21_V_per_m2": -0.075, "asymmetry": 0.0, "Vzz_axis": "along c (towards a neighbouring S)", "isotope": "67Zn", "quadrupole_coupling_size_MHz": 0.222, "highest_NQR_line_MHz": 0.067}, "Zn15": {"Vzz_1e21_V_per_m2": 0.01, "asymmetry": 0.0, "Vzz_axis": "along c (towards a neighbouring S)", "isotope": "67Zn", "quadrupole_coupling_size_MHz": 0.029, "highest_NQR_line_MHz": 0.009}, "Zn16": {"Vzz_1e21_V_per_m2": -0.076, "asymmetry": 0.0, "Vzz_axis": "along c (towards a neighbouring S)", "isotope": "67Zn", "quadrupole_coupling_size_MHz": 0.225, "highest_NQR_line_MHz": 0.067}, "Zn17": {"Vzz_1e21_V_per_m2": 0.041, "asymmetry": 0.0, "Vzz_axis": "along c (towards a neighbouring S)", "isotope": "67Zn", "quadrupole_coupling_size_MHz": 0.122, "highest_NQR_line_MHz": 0.037}, "Zn18": {"Vzz_1e21_V_per_m2": 0.029, "asymmetry": 0.0, "Vzz_axis": "along c (towards a neighbouring S)", "isotope": "67Zn", "quadrupole_coupling_size_MHz": 0.084, "highest_NQR_line_MHz": 0.025}, "S1": {"Vzz_1e21_V_per_m2": 0.076, "asymmetry": 0.0, "isotope": "33S", "quadrupole_coupling_size_MHz": 0.128, "highest_NQR_line_MHz": 0.064}, "S2": {"Vzz_1e21_V_per_m2": 0.013, "asymmetry": 0.0, "isotope": "33S", "quadrupole_coupling_size_MHz": 0.022, "highest_NQR_line_MHz": 0.011}, "S3": {"Vzz_1e21_V_per_m2": 0.078, "asymmetry": 0.0, "isotope": "33S", "quadrupole_coupling_size_MHz": 0.13, "highest_NQR_line_MHz": 0.065}, "S4": {"Vzz_1e21_V_per_m2": 0.0}, "S5": {"Vzz_1e21_V_per_m2": 0.0}, "S6": {"Vzz_1e21_V_per_m2": 0.013, "asymmetry": 0.0, "isotope": "33S", "quadrupole_coupling_size_MHz": 0.022, "highest_NQR_line_MHz": 0.011}, "S7": {"Vzz_1e21_V_per_m2": 0.199, "asymmetry": 0.0, "isotope": "33S", "quadrupole_coupling_size_MHz": 0.334, "highest_NQR_line_MHz": 0.167}, "S8": {"Vzz_1e21_V_per_m2": 0.0}, "S9": {"Vzz_1e21_V_per_m2": 0.0}, "S10": {"Vzz_1e21_V_per_m2": 0.011, "asymmetry": 0.0, "isotope": "33S", "quadrupole_coupling_size_MHz": 0.019, "highest_NQR_line_MHz": 0.009}, "S11": {"Vzz_1e21_V_per_m2": 0.077, "asymmetry": 0.0, "isotope": "33S", "quadrupole_coupling_size_MHz": 0.13, "highest_NQR_line_MHz": 0.065}, "S12": {"Vzz_1e21_V_per_m2": 0.2, "asymmetry": 0.0, "isotope": "33S", "quadrupole_coupling_size_MHz": 0.337, "highest_NQR_line_MHz": 0.168}, "S13": {"Vzz_1e21_V_per_m2": 0.0}, "S14": {"Vzz_1e21_V_per_m2": 0.2, "asymmetry": 0.0, "isotope": "33S", "quadrupole_coupling_size_MHz": 0.338, "highest_NQR_line_MHz": 0.169}, "S15": {"Vzz_1e21_V_per_m2": 0.0}, "S16": {"Vzz_1e21_V_per_m2": 0.2, "asymmetry": 0.0, "isotope": "33S", "quadrupole_coupling_size_MHz": 0.335, "highest_NQR_line_MHz": 0.168}, "S17": {"Vzz_1e21_V_per_m2": 0.013, "asymmetry": 0.0, "isotope": "33S", "quadrupole_coupling_size_MHz": 0.022, "highest_NQR_line_MHz": 0.011}, "S18": {"Vzz_1e21_V_per_m2": 0.078, "asymmetry": 0.0, "isotope": "33S", "quadrupole_coupling_size_MHz": 0.131, "highest_NQR_line_MHz": 0.065}}}, "ground_state": {"method": "r²SCAN", "program": "dft", "energy_above_hull_meV_per_atom": 0, "magnetic_order": "none"}, "notes_on_the_results": {"notes": ["At S4, S5, S8, S9, S13 and S15, Vzz is under 0.005 in size, and is counted as zero."]}, "run_times": {"this_property": ["r²SCAN single point with electric field gradients (36 atoms, 100 k-points): 25 s on 16 vCPUs (AMD EPYC)."]}}